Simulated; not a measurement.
{"formula": "YScSe3", "space_group": "Imm2", "property": "Bader charges", "method": {"name": "r²SCAN+rVV10, with Bader's analysis of the density", "program": "our DFT code", "known_error": "In our tests on over 100 crystals, our DFT code's and VASP's mean charges of an element differed by 0.01 e in the median, and by about 0.3 e at most, in perchlorates, where our DFT code's match a calculation with all the electrons."}, "notes": ["A Bader charge is not an oxidation state: in a salt it's usually smaller, and in an alloy it also counts how the atoms share the space.", "Our own script averages the atoms' charges, and gives any maximum of the density on a bond between two like atoms of a non-metal or metalloid to those atoms.", "The remaining notes are on the crystal's structure and ground state.", "The gap in r²SCAN+rVV10 is typically 20 to 30% too narrow, by our tests."], "structure": {"cell": {"a": 3.937, "b": 5.524, "c": 12.193}, "sites": [["Y", "2a", 0, 0, 0], ["Sc", "2a", 0, 0, 0.321], ["Se", "2b", 0, 0.5, 0.3341], ["Se", "2b", 0, 0.5, 0.6678], ["Se", "2b", 0, 0.5, 0.9724]], "relaxed_in": "r²SCAN+rVV10", "starting_structure": "a calculated one from the Alexandria database"}, "values": {"mean_charges_e": {"Y": 1.94, "Sc": 1.82, "Se": -1.25}, "mean_basin_volumes_Å3": {"Y": 14.8, "Sc": 11.0, "Se": 35.5}}, "ground_state": {"method": "r²SCAN+rVV10", "program": "our DFT code", "energy_above_hull_meV_per_atom": 41, "magnetic_order": "none"}, "run_times": {"this_property": ["Our DFT code, r²SCAN+rVV10 single point with Bader charges (5 atoms, 320 k-points): 31 s on 4 vCPUs (Intel Xeon)."]}}